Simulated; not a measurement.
{"capacitor": "A film of wurtzite AlN (0001), 8 cation planes thick, at the polar bulk's lattice, between RuO₂-ended SrRuO₃(001) electrodes", "model": "It's a periodic stack at 0 K, which starts as one domain with abrupt, coherent interfaces, though the search may move their outermost anions. One slab of the electrode joins the film's top to the next image's bottom, which shorts the capacitor. The cell's area is 74.9 Å², each plane has 9 of the film's cations, and the electrodes are strained onto it. Unless a change is named, the film starts stoichiometric, in whole bilayers. Polarisation is counted from the flat, layered form's, so it points to the metal-polar face.", "method": "Plane-wave PAW DFT in VASP 6.6.1 at 520 eV, with 3 irreducible k-points, Gaussian smearing of 0.15 eV and no spin. For each face the learned potential PET-MAD proposed structures, from a basin-hopping search of the registry and the outermost atoms' places, at one orientation of the electrode. Where it found several low ones, they were ranked by three DFT steps each, in a film of 6 cation planes whose middle was held as in the bulk. The whole stack's atoms and its third cell vector were then relaxed in r²SCAN+rVV10, with PET-MAD proposing the steps. Every other method is a single point on that structure. A barrier is the distance from the Fermi level to the film's band edge, extrapolated to its outermost cations along the straight line of the electrostatic potential at its middle's atoms, whose slope is the field. In a polar (001) fluorite that line is fitted with a tail from each face, which falls to 31% a plane, so its field is the one that the middle would have without the faces' distortions. r²SCAN+rVV10's edges are those of a crystal that repeats the film's middle, on a Γ-centred mesh and without spin–orbit coupling. Each other method's edges are those, moved by its difference from r²SCAN+rVV10 in the bulk. r²SCAN+rVV10, PBEsol, LDA and RPBE, whose gaps are too small, are each self-consistent in the whole stack, as is TASK, whose gap is wider. The values with HSE06's edges keep r²SCAN+rVV10's potential and Fermi level in the stack. The polarisation is the Berry phase of the crystal that repeats the middle, and the displacement field adds the electrons' response to the film's field, by PBEsol's optical permittivity. A layer's offset is null where it lacks a fifth or more of the bulk's anions. A contact is a pair within 1.2 times the sum of its covalent radii, and isn't a bond where anions lie between two metals.", "known_errors": "These ideal interfaces miss our marks against measured ones, which are rough, oxidised and full of defects. Our 52 barriers with HSE06's edges are a mean of 0.6 eV (28%) off, counting three that we couldn't calculate as wholly wrong, and their changes between electrodes 0.47 eV (94%), with 71% of signs right. In GaN the Fermi level always came out too near the valence band, by up to 1.2 eV. In our own tests, HSE06 in the whole stack differed from its edges alone by a mean of 0.15 eV, and by up to 0.7 (25%). An electrode twice as thick moved two stacks' barriers by up to 0.07 eV (3%), and Quantum ESPRESSO matched VASP's PBEsol barriers to a mean of 0.01 eV (under 1%). The barriers' changes on switching also miss our mark. Eight are a mean of 0.7 eV (130%) from measured ones, which is worse than guessing no change. SrRuO₃'s screening length on BaTiO₃ is 2.1 and 3.4 times two measured ones. An electrode twice as thick moved two stacks' changes by 0.05 eV (14 and 10%). Faces of nearly the same energy can have very different barriers, and the search can miss a lower one. Between HfO₂, Hf₀.₅Zr₀.₅O₂ and ZrO₂ on one electrode, beyond the usual shift between those films, 30% of the barriers differed by over 0.25 eV (14% of their mean), and the worst by 2.5 eV, which can reverse the change on switching. So such a difference may come from the face that was found, and not from the film or electrode.", "numerical_checks": "The relaxation took 13 DFT points, and left a largest force of 0.026 eV/Å. A single point with spin ended with moments of up to 1.53 µB, on Ru, and an energy 2.874 eV a cell lower. A finer k-mesh moves PBEsol's barriers by up to 0.006 eV (0.1% of its gap), and the voltage across the film from -0.753 to -0.754 V (by 0%). Spin moves r²SCAN+rVV10's barriers by up to 0.116 eV (2.4% of its gap), and the voltage across the film from -0.888 to -0.932 V (by 5%).", "doubts": ["Some of these results are doubtful; see the notes after them."], "the_film's_bulk": {"lattice": "stress-free", "atoms_in_its_cell": 4, "that_cell's_r²SCAN+rVV10_edges_A": [3.101, 3.101, 4.968], "angles_deg": [90.0, 90.0, 120.0], "gaps_eV": {"r²SCAN+rVV10": 4.93, "PBEsol": 4.22, "LDA": 4.32, "RPBE": 4.34, "TASK": 6.01, "HSE06": 5.67}, "the_polar_phase's_r²SCAN+rVV10_polarisation_across_the_film_uC_per_cm2": 135.2, "its_PBEsol_optical_permittivity": 4.7}, "the_electrodes": {"crystal": "cubic perovskite SrRuO₃", "face": "RuO₂-ended SrRuO₃(001)", "r²SCAN+rVV10_bulk_a_b_c_A": [3.919, 3.919, 3.919], "principal_strains_to_fit_the_film_percent": [0.7, -3.1], "atomic_planes": 7, "atoms_in_its_first_plane": {"O": 10, "Ru": 5}}, "on_switching": {"about": "The downward state is the upward one inverted. Each polarity has its own lowest interfaces, so these include any change in their bonding or registry, which a real electrode may not follow. The effective screening length is ε₀ times the barrier's change over the displacement field's, and is negative where that bonding outweighs the imperfect screening.", "either_electrode": {"electron_barrier_with_the_polarisation_pointing_away_less_towards_it_eV": {"r²SCAN+rVV10": 0.89, "PBEsol": 0.75, "LDA": 0.77, "RPBE": 0.79, "TASK": 0.92, "the_methods_agree_in_sign": "yes", "PBEsol_on_a_finer_k-mesh": 0.75, "r²SCAN+rVV10_with_spin": 0.93}, "r²SCAN+rVV10_effective_screening_length_A": 0.03}}, "polarised_upwards": {"outcome": "It stays polar, with 98% of the bulk's polarisation across its middle.", "between_the_outermost_cation_planes_A": 17.37, "barriers_at_the_bottom_and_top_eV": {"HSE06's edges on r²SCAN+rVV10's line-up": {"for_electrons": [3.35, 2.46], "for_holes": [2.3, 3.19]}, "r²SCAN+rVV10": {"for_electrons": [3.25, 2.37], "for_holes": [1.65, 2.54]}, "PBEsol": {"for_electrons": [2.65, 1.9], "for_holes": [1.55, 2.3]}, "LDA": {"for_electrons": [2.77, 1.99], "for_holes": [1.53, 2.3]}, "RPBE": {"for_electrons": [2.75, 1.96], "for_holes": [1.56, 2.35]}, "TASK": {"for_electrons": [4.12, 3.19], "for_holes": [1.87, 2.79]}, "PBEsol_on_a_finer_k-mesh": {"for_electrons": [2.66, 1.9], "for_holes": [1.54, 2.3]}, "r²SCAN+rVV10_with_spin": {"for_electrons": [3.18, 2.25], "for_holes": [1.72, 2.65]}}, "upward_field_in_the_film_MV_per_cm": {"r²SCAN+rVV10": -5.1, "PBEsol": -4.3, "LDA": -4.5, "RPBE": -4.6, "TASK": -5.3}, "r²SCAN+rVV10_in_the_middle": {"upward_polarisation_of_its_structure_at_no_field_uC_per_cm2": 132.6, "upward_displacement_field_uC_per_cm2": 130.5, "strain_across_the_film_percent": -0.2}, "r²SCAN+rVV10_cation_planes_from_the_bottom": {"height_A": [0.0, 2.49, 4.97, 7.45, 9.93, 12.4, 14.88, 17.37], "cations'_offset_above_their_layer's_anions_A": [1.13, 0.57, 0.57, 0.57, 0.57, 0.57, 0.57, 0.58], "that_offset_in_the_bulk_A": [0.59, 0.59, 0.59, 0.59, 0.59, 0.59, 0.59, 0.59], "states_at_the_Fermi_level_per_eV_and_cation": [0.0075, 0.00043, 4.5e-05, 6.7e-06, 1.2e-05, 0.00013, 0.0012, 0.0033], "cations'_mean_Bader_charge_e": [2.42, 2.4, 2.4, 2.4, 2.4, 2.4, 2.4, 2.41]}, "r²SCAN+rVV10_interfaces": {"bottom": {"outermost_cations_to_the_electrode's_first_plane_A": 2.65, "outermost_non-metals'_heights_beyond_those_cations_A": {"N": [0.52, 0.54, 0.55, 0.55, 0.56, 0.58, 1.83, 2.4, 2.65]}, "bonds_between_non-metals": [{"pair": "N–N", "per_nm2": 1.3, "shortest_and_mean_A": [1.39, 1.39]}], "this_face_has_reacted": "The electrode took 3 of the film's N in each cell, against 9 of its cations in a plane.", "anions_that_changed_places": "In each cell, 3 of the electrode's O changed places with the film's N. The distance to the electrode, its buckling and its charge count each where it now lies, and the other values where it came from.", "Bader_charge_of_the_electrode's_nearer_half_e_per_nm2": -0.22, "outermost_non-metals'_mean_Bader_charges_e": {"N": -1.55}, "search": "PET-MAD relaxed 192 structures, and DFT tried 3. In J/m² over the chosen one they had 0.07, 0.00, 0.18 in r²SCAN+rVV10, roughly, and -0.01, 0.00, 0.21 on PET-MAD."}, "top": {"outermost_cations_to_the_electrode's_first_plane_A": 1.95, "that_plane's_buckling_A": 1.38, "outermost_non-metals'_heights_beyond_those_cations_A": {"N": [-0.71, -0.69, -0.68, -0.64, -0.54, -0.5, -0.49, -0.47, -0.47]}, "contacts_from_the_film_to_the_electrode": [{"pair": "Al–O", "per_nm2": 12.0, "shortest_and_mean_A": [1.78, 1.8]}, {"pair": "N–Ru", "per_nm2": 4.0, "shortest_and_mean_A": [2.44, 2.47]}, {"pair": "Al–Ru", "per_nm2": 18.7, "shortest_and_mean_A": [2.49, 2.8]}], "Bader_charge_of_the_electrode's_nearer_half_e_per_nm2": -7.16, "outermost_non-metals'_mean_Bader_charges_e": {"N": -2.35}, "search": "PET-MAD relaxed 192 structures, and DFT tried 4. In J/m² over the chosen one they had 0.07, 0.06, 0.00, 0.11 in r²SCAN+rVV10, roughly, and -0.14, -0.04, 0.00, 0.04 on PET-MAD."}}, "r²SCAN+rVV10_structure": {"formula": "N72Al72O55Ru20Sr15", "cell_A": [[0.0, 5.371, 0.0], [-13.953, 2.685, 0.0], [2.194, -1.365, 34.012]], "only_these_atoms_are_printed": "those from 0.7 Å inside the outermost cations' planes to 3.7 Å outside", "atoms_x_y_z_A": "O -12.10 2.44 -3.08; O -3.77 2.41 -3.07; O -9.38 2.27 -2.98; O -3.68 5.01 -2.97; O -9.37 5.08 -2.91; Ru -10.90 6.30 -2.67; N -12.17 5.12 -2.65; Ru -4.94 0.98 -2.63; O -0.85 5.03 -2.62; Ru -2.20 3.51 -2.59; Ru -13.41 3.84 -2.57; Ru -8.20 3.66 -2.53; N -0.95 2.33 -2.40; O -6.53 5.43 -2.18; N -6.62 2.97 -1.83; N -6.19 3.39 -0.58; N -9.21 3.62 -0.56; N -4.59 6.23 -0.55; N -2.93 3.55 -0.55; N -10.88 6.30 -0.54; N -12.57 3.61 -0.52; Al -6.25 5.37 -0.28; O -7.84 6.29 -0.21; O -13.94 6.25 -0.20; O -1.55 0.87 -0.18; Al -10.88 2.75 -0.13; Al -4.51 2.63 -0.04; Al -3.09 5.32 0.01; Al -9.35 5.38 0.02; Al -12.39 5.38 0.05; Al -0.03 5.33 0.11; Al -1.50 2.64 0.12; Al -7.82 2.65 0.14; N -7.82 2.68 16.67; N -12.36 5.41 16.69; N -0.02 0.06 16.72; N -3.06 5.30 16.82; N -4.77 2.62 16.87; N -9.20 5.31 16.88; N -10.94 2.64 16.89; N -1.51 2.72 16.90; Al -12.50 3.69 17.33; Al -6.39 3.68 17.33; Al -4.64 6.13 17.35; Al -7.59 6.36 17.35; Al -1.53 0.90 17.37; Al -13.81 6.39 17.37; Al -10.81 6.15 17.39; Al -9.33 3.46 17.40; Al -3.17 3.48 17.41; O -6.73 4.03 19.06; O -12.60 4.02 19.07; O -13.29 6.74 19.08; O -7.31 6.70 19.10; O -4.46 5.98 19.11; O -10.42 6.01 19.14; O -3.65 3.24 19.15; O -9.60 3.31 19.17; O -1.55 0.97 19.19; Ru -8.61 5.08 19.23; Ru -5.47 2.38 19.24; Ru -11.42 2.40 19.34; Ru -0.31 2.40 19.69; Ru -2.80 4.95 19.72; O -1.52 3.67 20.43"}}, "notes_on_the_results": {"doubts": ["In this stack, the bottom electrode's plane 1, counted from the film, rearranged, with atoms 1.3 Å (rms) from its crystal's sites.", "In this stack, the top electrode's plane 1, counted from the film, rearranged, with atoms 0.6 Å (rms) from its crystal's sites.", "In this stack, the bottom face reacted in the search and isn't abrupt, as the electrode took 3 of the film's N in each cell, against 9 of its cations in a plane.", "In this stack, spin moves r²SCAN+rVV10's barriers by up to 0.116 eV (2.4% of its gap), and the voltage across the film from -0.888 to -0.932 V (by 5%)."]}, "run_times": ["r²SCAN+rVV10 relaxation of the film's bulk crystal in VASP (4 atoms): 126 s on 32 vCPUs (AMD EPYC).", "r²SCAN+rVV10, PBEsol, LDA, RPBE, TASK band edges of the film's bulk crystal in VASP (4 atoms): 22 s on 32 vCPUs (AMD EPYC).", "HSE06 band edges of the film's bulk crystal in VASP (4 atoms): 49 s on 32 vCPUs (AMD EPYC).", "r²SCAN+rVV10 Berry phases and PBEsol optical permittivity of the film's bulk crystal in VASP (4 atoms): 206 s on 32 vCPUs (Intel Xeon).", "r²SCAN+rVV10 relaxation of an electrode's bulk crystal in VASP (5 atoms): 482 s on 16 vCPUs (AMD EPYC).", "search for an interface's structure with the learned potential PET-MAD, 2 runs (162 atoms): 1,008 to 1,023 s each on 32 vCPUs (AMD EPYC, Intel Xeon).", "first relaxation of a capacitor with the learned potential PET-MAD, 7 runs (198 to 234 atoms): 26 to 46 s each on 8 vCPUs (AMD EPYC).", "r²SCAN+rVV10 relaxation of a capacitor in VASP, with steps from PET-MAD, 8 runs (198 to 234 atoms): 3,172 to 9,540 s each on 32 vCPUs (AMD EPYC, Intel Xeon).", "r²SCAN+rVV10 single point of a capacitor in VASP, with Bader charges by critic2 (234 atoms): 1,689 s on 32 vCPUs (AMD EPYC).", "PBEsol, LDA, RPBE single points of a capacitor in VASP (234 atoms): 2,832 s on 32 vCPUs (AMD EPYC).", "PBEsol single point of a capacitor in VASP (234 atoms): 1,955 s on 32 vCPUs (AMD EPYC).", "r²SCAN+rVV10 single point of a capacitor with spin in VASP (234 atoms): 4,608 s on 32 vCPUs (AMD EPYC).", "TASK single point of a capacitor in VASP (234 atoms): 2,399 s on 32 vCPUs (AMD EPYC).", "r²SCAN+rVV10 band edges and Berry phase of a crystal that repeats the film's middle in VASP (4 atoms): 56 s on 32 vCPUs (AMD EPYC)."]}